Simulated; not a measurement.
{"formula": "Ti4Mo", "space_group": "I4/m", "property": "electric field gradients and quadrupole couplings", "method": {"name": "r²SCAN", "program": "dft", "known_error": "In our tests on 74 crystals, none a known magnet or with a U, 83 quadrupole couplings lay typically 10% from the measured ones, but small ones can be far off, and in four salts with nearly degenerate d orbitals Fe's Mössbauer splittings were mostly 1.6 to 3 times too large."}, "notes": ["The gradients are for atoms at rest. Vzz is the tensor's principal value of largest size. A coupling is the size of eQVzz/h, for the isotope's tabulated quadrupole moment Q (Stone, IAEA, INDC(NDS)-0833, 2021)."], "caution": "Some of these results are doubtful; see the notes after them.", "structure": {"cell": {"a": 7.244, "c": 3.211}, "sites": [["Ti", "8h", 0.2201, 0.4096, 0], ["Mo", "2a", 0, 0, 0]], "relaxed_in": "r²SCAN", "starting_structure": "a calculated one from the Alexandria database"}, "values": {"sites": {"Ti": {"Vzz_1e21_V_per_m2": 1.3, "asymmetry": 0.69, "Vzz_axis": "at right angles to c", "isotope": "49Ti", "quadrupole_coupling_size_MHz": 7.78, "highest_NQR_line_MHz": 1.58}, "Mo": {"Vzz_1e21_V_per_m2": -3.2, "asymmetry": 0.46, "isotope": "95Mo", "quadrupole_coupling_size_MHz": 1.7, "highest_NQR_line_MHz": 0.491}}}, "ground_state": {"method": "r²SCAN", "program": "dft", "energy_above_hull_meV_per_atom": 28, "magnetic_order": "antiferromagnetic", "kind_of_order_is_decided_in_this_method": false}, "notes_on_the_results": {"notes": ["At Mo, a coarser mesh of k-points may change the gradient by up to a quarter, or by 0.04 × 10²¹ V/m² where it is small.", "The gradients are those of the magnetic state, whose order, uneven filling of the orbitals or slight distortion can give a site a gradient or an asymmetry that the structure's symmetry forbids. Where it makes a site's atoms differ, the largest is given. Vzz runs from −1.03 to +1.30 at Ti. An NQR line leaves out the hyperfine field of that order, which would split it.", "The remaining notes are on the crystal's structure and ground state.", "The magnetic order is undecided, since the lowest states are too close to rank with confidence. DFT often gives a metal weak moments that the real one lacks, so this one's may not be real.", "In its magnetic order, a distortion strains the crystal by up to 0.5% and shifts atoms by up to 0.01 Å, which is averaged out in the structure that is given."]}, "run_times": {"this_property": ["r²SCAN single point with electric field gradients, 2 runs (10 atoms, spin-polarised): 91 s (1,152 k-points) and 4.0 min (2,475 k-points) on 16 vCPUs (AMD EPYC)."]}}